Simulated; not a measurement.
{"formula": "La4PdSe3", "space_group": "P2/c", "property": "plasma frequency and Fermi velocity", "method": {"name": "r²SCAN+rVV10", "program": "The DFT code and BoltzTraP2 26.3.1", "known_error": "In our tests on 28 metals, its plasma frequencies missed the measured ones by 13% in the median and were mostly too high, most of all in the magnets Fe and FeSn, at 1.7 and 2.6 times the measured."}, "notes": ["BoltzTraP2 interpolated the bands from 2604 irreducible k-points. The sums over the Fermi surface are at 300 K, without spin–orbit coupling. The plasma frequency is Drude's, unscreened. All electrons are taken to have one mean free path λ, which isn't calculated. Correlations that make electrons heavier are left out."], "structure": {"cell": {"a": 7.524, "b": 8.616, "c": 7.369, "beta": 109.08}, "sites": [["La", "4g", 0.2436, 0.1223, 0.0044], ["La", "4g", 0.2478, 0.3724, 0.4991], ["Pd", "2e", 0, 0.1245, 0.25], ["Se", "2e", 0, 0.6244, 0.25], ["Se", "2f", 0.5, 0.3783, 0.25], ["Se", "2f", 0.5, 0.873, 0.25]], "relaxed_in": "r²SCAN+rVV10", "starting_structure": "a calculated one from the Alexandria database"}, "values": {"plasma_frequency_eV": 1.76, "rms_fermi_velocity_1e5_m_per_s": 2.62, "resistivity_times_mean_free_path_1e-16_ohm_m2": 45.0, "lowest_plasma_frequency_eV": 1.6, "highest_plasma_frequency_eV": 1.95, "resistivity_times_mean_free_path_along_best_axis_1e-16_ohm_m2": 38.8, "resistivity_times_mean_free_path_along_worst_axis_1e-16_ohm_m2": 52.0}, "ground_state": {"method": "r²SCAN+rVV10", "program": "dft", "energy_above_hull_meV_per_atom": 45, "magnetic_order": "none"}, "notes_on_the_results": {"notes": ["The plasma frequency is 1.95 eV at 7° from [10−1], 1.72 at 9° from [101] and 1.60 along b, with a root mean square of 1.76. On their own k-mesh, these sums have 0.49 states per eV and atom at the Fermi level.", "The resistivity times λ is 38.8 × 10⁻¹⁶ Ω m² at 14° from [10−1], 46.0 at 15° from [101] and 52.0 along b, with a harmonic mean of 45.0."]}, "run_times": {"this_property": ["r²SCAN+rVV10 single point with band energies, 11 runs (16 atoms, 120 k-points): from 47 s (bands at 62 k-points) to 3.2 min (bands at 868 k-points) on 16 vCPUs, summing to 19 min.", "BoltzTraP2, band interpolation and Boltzmann transport, 5 runs (16 atoms, 8 bands): from 2 s (62 irreducible k-points) to 37 s (2,604 irreducible k-points) on 4 vCPUs (AMD EPYC), summing to 54 s.", "Together these used 5.2 vCPU-hours."]}}